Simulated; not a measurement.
{"formula": "Hf2PtAs", "space_group": "P2_1/m", "property": "optical response and colour of a metal", "method": {"name": "r²SCAN", "program": "dft", "known_error": "In our tests on 21 metals, its reflectance near 633 nm missed the measured one by 4 percentage points in the median, but by 19 to 28 in copper, TiN and AuAl₂, and in an earlier test by 38 in VN."}, "notes": ["The spectrum is that of independent particles, without local fields or spin–orbit coupling. The free electrons' damping isn't calculated, but taken as 0.1 eV. The transitions between bands are smeared by 0.1 eV, and their lifetimes, which would smooth peaks and dips, are left out.", "A reflectance is a flat surface's at normal incidence, and the colour is that of its mirror reflection in daylight. They and ε are means over polarisations. The film is free-standing and has that mean ε, and the sunlight is AM1.5G. The sphere is far smaller than the wavelength, and a value for a range is a mean over photon energy. The dip is the lowest clear local minimum from 390 to 750 nm, and its place is only rough.", "The lowest plasmon is taken as the first energy at which ε₁ rises through zero with an ε₂ under 2, or under 5 if that zero is sharp. The strongest peak of energy loss can lie far higher. Over 8 eV ε₁ often grazes zero, so the plasmon can be many eV wide, and another zero could have counted. Its energy hasn't been tested against measurement."], "structure": {"cell": {"a": 5.378, "b": 3.796, "c": 7.802, "beta": 109.48}, "sites": [["Hf", "2e", 0.2038, 0.25, 0.4271], ["Hf", "2e", 0.7229, 0.25, 0.9279], ["Pt", "2e", 0.1325, 0.25, 0.805], ["As", "2e", 0.615, 0.25, 0.3039]], "relaxed_in": "r²SCAN", "starting_structure": "a calculated one from the Alexandria database"}, "values": {"unscreened_plasma_energy_of_free_electrons_eV": 3.28, "least_unscreened_plasma_energy_over_polarisations_eV": 2.38, "polarisation_of_plasmon_and_onset": "in the direction in which the crystal conducts best", "lowest_plasmon_eV": 17.6, "interband_onset_eV": null, "reflectance_percent": {"450 nm": 43, "550 nm": 42, "633 nm": 42, "650 nm": 42}, "permittivity_at_633_nm": {"ε1": 6.4, "ε2": 13}, "dip_in_reflectance": {"wavelength_nm": 580, "reflectance_percent": 41}, "interband_ε2": {"0.5 eV": 36, "0.75 eV": 34, "1 eV": 27, "1.25 eV": 24, "1.5 eV": 19, "2 eV": 13, "3 eV": 15, "5 eV": 11}, "colour_CIELAB": {"L*": 71, "a*": 0, "b*": -2, "C*": 2}, "sunlight_absorbed_by_an_opaque_piece_percent": 51, "daylight_through_a_10_nm_film_percent": 31, "width_of_hyperbolic_range_eV": 0.0, "absorption_of_a_small_sphere_in_water_um2_per_um3": {"400 to 700 nm": 12, "700 to 1350 nm": 6.5}, "mean_interband_ε2_from_800_to_2500_nm": 28}, "ground_state": {"method": "r²SCAN", "program": "dft", "energy_above_hull_meV_per_atom": 102, "magnetic_order": "none"}, "notes_on_the_results": {"notes": ["The free electrons' plasma energy is 3.28 eV (4.3 along b, 2.9 at 3° from a and 2.4 nearly perpendicular to the ab plane). The plasmon is given for light polarised in the direction in which the crystal conducts best. That polarisation's ε₁ first rises through zero at 0.97 eV, but with an ε₂ of 19 that is too damped to count as a plasmon. The lowest zero that is sharp, or has little loss, is the plasmon at 17.60 eV.", "For light polarised in the direction in which the crystal conducts best, the ε₂ of the transitions between bands is already over 1 at 0.3 eV, the lowest energy that is looked at, so no onset is given. A clear window, in which it stays under 1 just above the plasmon, is looked for only where the plasmon lies under 5 eV.", "At 633 nm, depending on the polarisation, the reflectance runs from 38 to 45%, a contrast of 7 points.", "The absorption of a small sphere of it in water has no strong, clear peak between 0.5 and 5 eV, but rises to 40 μm² per μm³ by 5 eV. The sphere's plasmon needs ε₁ near −3.5 and a small ε₂.", "From 4.31 eV to 6.56 eV, ε₁ is negative for one polarisation and positive for another, and that is the widest of several such stretches. But to count as hyperbolic it has to be larger in size than ε₂ in both, and no such range is 0.05 eV wide. Within that stretch it comes nearest at 5.32 eV, where ε is −2.0 + 10i along b and 2.1 + 10i nearly perpendicular to the bc plane."]}, "run_times": {"this_property": ["r²SCAN single point with independent-particle optics (8 atoms, 378 k-points, 189-point k-mesh for the optics, 161 bands, k·p interpolation between the k-points): 3.6 min on 4 vCPUs (Intel Xeon)."]}}